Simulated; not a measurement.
{"formula": "Mo3SeCl7", "space_group": "P3m1", "property": "altermagnetism and spin splitting", "method": {"name": "r²SCAN+U+rVV10 (U = 2.7 eV on Mo)", "program": "dft", "known_error": "Its classing of a given order agreed with a second analysis for all 137 antiferromagnets in our tests, so it is as sure as the calculated order and structure."}, "notes": ["These values belong to the calculated collinear order, which may well not be the real one, and another order would have others.", "The remaining notes are on the crystal's structure and ground state.", "r²SCAN+U+rVV10 can choose the wrong magnetic order, or give one to a crystal that really has none."], "caution": "The crystal's structure or ground state is in some doubt; see the notes after the results.", "values": {"is_altermagnet": false, "largest_spin_moment_within_a_sphere_μB": 2.21}, "structure": {"cell": {"a": 7.308, "c": 5.859}, "sites": [["Mo", "3d", 0.1668, 0.8332, 0], ["Se", "1a", 0, 0, 0.2512], ["Cl", "1b", "1/3", "2/3", 0.7395], ["Cl", "3d", 0.4938, 0.5062, 0.2329], ["Cl", "3d", 0.8385, 0.1615, 0.7668]], "relaxed_in": "r²SCAN+U+rVV10 (U = 2.7 eV on Mo)", "starting_structure": "a calculated one, made by putting other elements into a structure from the Materials Project or the Crystallography Open Database and relaxing it with the learned potential PET-OMat"}, "ground_state": {"method": "r²SCAN+U+rVV10", "program": "dft", "energy_above_hull_meV_per_atom": 15, "magnetic_order": "antiferromagnetic"}, "notes_on_the_results": {"notes": ["In the calculated order, spins are opposed in 1/3 of the Mo–Mo pairs at 3.65 Å. The real crystal's pattern can be another.", "It isn't an altermagnet, since a translation takes one spin's atoms to the other's, which makes the two spins' bands the same at every k-point. None of the orders that were searched is one.", "The remaining notes are on the crystal's structure and ground state.", "The crystal's relaxation moved far from the starting structure.", "In its magnetic order, a distortion strains the crystal by up to 0.7% and shifts atoms by up to 0.03 Å, which is averaged out in the structure that is given.", "A U works against bonds between atoms of Mo or W, and favours moments in their place. In this crystal, atoms of Mo or W have moments, and their polyhedra share edges or faces. Not all such neighbours really bond. But if these do, their moments, their couplings and the gap may be false, and a form with shorter bonds may be more stable.", "The gap in r²SCAN+U+rVV10 may be too narrow, but a U on Mo or W can also open a gap in a crystal that is really a metal."]}}